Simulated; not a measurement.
{"series": "Defects on As's site in AlAs, at a charge of +2, as scatterers of heat", "what_changes": "the guest", "about": "These values are gathered from the members' own records, and the series may have further members that aren't given here. A pair of members is compared in the methods that have both. The methods disagree on it if two put it in opposite orders, each by more than any stated margin, and it's otherwise too close to tell if one is within that margin. Signs are counted likewise. A percentage is null where the mean size is within the margin. Agreement between methods doesn't show that they're right.", "quantities": [{"quantity": "the thermal resistivity that 1e20 defects per cm³ add at 300 K, in m K/kW", "methods_and_checks": ["Each value is from VASP's force constants in that method, our T-matrix for one defect, and phono3py's Boltzmann equation, with our own sum over the three lowest branches. HSE06 and PBEsol take part of their force constants from r²SCAN, so the three aren't independent. Scattering by free carriers is left out, and for dopants that give them the measured added resistivity is typically four times r²SCAN's. For other impurities r²SCAN's is typically off by a factor of 1.6, either way. Both missed our pass mark of 1.5. Defects nearly always lower the conductivity, so the tally of signs says little here."], "members": [{"member": "H", "note": "In r²SCAN the guest has moved 1.0 Å off the site of the As that it replaces, so it isn't a plain substitution.", "r²SCAN": 28.9, "HSE06": 29.6, "PBEsol": 34.3}, {"member": "F", "note": "In r²SCAN the guest has moved 0.9 Å off the site of the As that it replaces, so it isn't a plain substitution.", "r²SCAN": 28.7, "HSE06": 28.9, "PBEsol": 32.3}, {"member": "Cl", "note": "It's rough in r²SCAN, for a reason that its own record gives.", "r²SCAN": 31.5}], "agreement": {"all methods": {"on_each_member's_sign": {"agree": 2, "disagree": 0}, "on_each_pair's_order": {"agree": 1, "disagree": 0}}, "HSE06 against r²SCAN": {"on_each_member's_sign": {"agree": 2, "disagree": 0}, "on_each_pair's_order": {"agree": 1, "disagree": 0}, "mean_difference": 0.45, "mean_absolute_difference_as_percent_of_the_mean_size": 1.6, "mean_absolute_difference_in_changes_between_members_as_percent_of_their_mean_size": 250.0}, "PBEsol against r²SCAN": {"on_each_member's_sign": {"agree": 2, "disagree": 0}, "on_each_pair's_order": {"agree": 1, "disagree": 0}, "mean_difference": 4.5, "mean_absolute_difference_as_percent_of_the_mean_size": 15.6, "mean_absolute_difference_in_changes_between_members_as_percent_of_their_mean_size": 900.0}}}, {"quantity": "the fall in the conductivity, as a mean over directions, at 300 K with 1e20 defects per cm³, in per cent", "methods_and_checks": ["Each value is from VASP's force constants in that method, our T-matrix for one defect, and phono3py's Boltzmann equation, with our own sum over the three lowest branches. HSE06 and PBEsol take part of their force constants from r²SCAN, so the three aren't independent. Scattering by free carriers is left out, and for dopants that give them the measured added resistivity is typically four times r²SCAN's. For other impurities r²SCAN's is typically off by a factor of 1.6, either way. Both missed our pass mark of 1.5. Defects nearly always lower the conductivity, so the tally of signs says little here."], "members": [{"member": "H", "note": "In r²SCAN the guest has moved 1.0 Å off the site of the As that it replaces, so it isn't a plain substitution.", "r²SCAN": 74.3, "HSE06": 74.7, "PBEsol": 70.8}, {"member": "F", "note": "In r²SCAN the guest has moved 0.9 Å off the site of the As that it replaces, so it isn't a plain substitution.", "r²SCAN": 74.1, "HSE06": 74.2, "PBEsol": 69.5}, {"member": "Cl", "note": "It's rough in r²SCAN, for a reason that its own record gives.", "r²SCAN": 75.9}], "agreement": {"margin": 1.0, "all methods": {"on_each_member's_sign": {"agree": 2, "disagree": 0}, "on_each_pair's_order": {"agree": 0, "disagree": 0, "too_close_to_tell": 1}}, "HSE06 against r²SCAN": {"on_each_member's_sign": {"agree": 2, "disagree": 0}, "on_each_pair's_order": {"agree": 0, "disagree": 0, "too_close_to_tell": 1}, "mean_difference": 0.25, "mean_absolute_difference_as_percent_of_the_mean_size": 0.3, "mean_absolute_difference_in_changes_between_members_as_percent_of_their_mean_size": null}, "PBEsol against r²SCAN": {"on_each_member's_sign": {"agree": 2, "disagree": 0}, "on_each_pair's_order": {"agree": 0, "disagree": 0, "too_close_to_tell": 1}, "mean_difference": -4.05, "mean_absolute_difference_as_percent_of_the_mean_size": 5.5, "mean_absolute_difference_in_changes_between_members_as_percent_of_their_mean_size": null}}}, {"quantity": "the guest's mean stiffness against being moved alone, as a change in per cent from that of the atom that it replaces", "methods_and_checks": ["Each value is from VASP's force constants in that method, our T-matrix for one defect, and phono3py's Boltzmann equation, with our own sum over the three lowest branches. HSE06 and PBEsol take part of their force constants from r²SCAN, so the three aren't independent. Scattering by free carriers is left out, and for dopants that give them the measured added resistivity is typically four times r²SCAN's. For other impurities r²SCAN's is typically off by a factor of 1.6, either way. Both missed our pass mark of 1.5."], "members": [{"member": "H", "note": "In r²SCAN the guest has moved 1.0 Å off the site of the As that it replaces, so it isn't a plain substitution.", "r²SCAN": -81.0, "HSE06": -82.0, "PBEsol": -81.0}, {"member": "F", "note": "In r²SCAN the guest has moved 0.9 Å off the site of the As that it replaces, so it isn't a plain substitution.", "r²SCAN": -61.0, "HSE06": -63.0, "PBEsol": -61.0}, {"member": "Cl", "note": "It's rough in r²SCAN, for a reason that its own record gives.", "r²SCAN": -85.0}], "agreement": {"margin": 2.0, "all methods": {"on_each_member's_sign": {"agree": 2, "disagree": 0}, "on_each_pair's_order": {"agree": 1, "disagree": 0}}, "HSE06 against r²SCAN": {"on_each_member's_sign": {"agree": 2, "disagree": 0}, "on_each_pair's_order": {"agree": 1, "disagree": 0}, "mean_difference": -1.5, "mean_absolute_difference_as_percent_of_the_mean_size": 2.1, "mean_absolute_difference_in_changes_between_members_as_percent_of_their_mean_size": 5.0}, "PBEsol against r²SCAN": {"on_each_member's_sign": {"agree": 2, "disagree": 0}, "on_each_pair's_order": {"agree": 1, "disagree": 0}, "mean_difference": 0.0, "mean_absolute_difference_as_percent_of_the_mean_size": 0.0, "mean_absolute_difference_in_changes_between_members_as_percent_of_their_mean_size": 0.0}}}]}